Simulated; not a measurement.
{"formula": "SnSe2", "space_group": "I-42d", "property": "lattice thermal conductivity", "of": {"temperature_K": 300}, "method": {"name": "the phonons' Boltzmann equation with three-phonon, four-phonon and isotope scattering, and wave-like tunnelling between branches, on forces from r²SCAN+rVV10", "program": "The DFT code, phono3py 4.13 and FourPhonon 1.3, with our own scripts for the force constants", "known_error": "In our test of r²SCAN near 300 K on 44 crystals that are bonded in three dimensions, it lay typically 13% above single crystals' measured values and 50% above polycrystals', and one in ten was off by a factor of 2."}, "notes": ["The conductivity is a mean over directions, for the perfect lattice as it is at 0 K, whether or not that survives to this temperature.", "The force constants were fitted to the forces in 156 randomly displaced supercells, with Born charges found by perturbation theory with r²SCAN.", "The strongest bonds set the cubic forces' share, which says little of a loosely held atom.", "The carriers' medians are weighted by the heat that each mode carries, and that of the free path needn't be the product of the other two. These medians follow whichever modes still carry the heat, so more scattering can raise them.", "Branches are counted from the lowest at each wavevector.", "The phonons' mesh has 2,366 wavevectors, and a listed mode's share of the heat is that of all its equivalent wavevectors together. The modes nearest Γ also stand for the longer waves that the mesh misses, so their shares, and those of the lowest frequencies, depend on the mesh. The four-phonon rates are sampled at random, so the lifetime and share of a mode that is scattered mostly that way can be far off.", "Tunnelling between branches is in the conductivity, and is left out of the shares of the heat and of the medians.", "Wavevectors q are in the reciprocal axes of the conventional cell.", "The values leave out spin–orbit coupling.", "The remaining notes are on the crystal's structure and ground state.", "The gap in r²SCAN+rVV10 is typically 20 to 30% too narrow, by our tests."], "structure": {"cell": {"a": 5.818, "c": 10.801}, "sites": [["Sn", "4a", 0, 0, 0], ["Se", "8d", 0.2739, 0.25, 0.125]], "relaxed_in": "r²SCAN+rVV10", "starting_structure": "a calculated one from the Alexandria database"}, "values": {"conductivity_W_per_m_K": 1.4, "conductivity_by_axis_W_per_m_K": {"a": 1.1, "b": 1.1, "c": 1.9}, "isotopically_pure_conductivity_W_per_m_K": 1.4, "conductivity_in_100_nm_grains_W_per_m_K": 1.1, "conductivity_by_axis_within_one_100_nm_grain_W_per_m_K": {"a": 0.87, "b": 0.87, "c": 1.5}, "frequency_below_which_heat_is_carried_in_100_nm_grains_cm-1": {"50%": 34, "90%": 92}, "percent_of_heat_by_the_lowest_three_branches_in_100_nm_grains": 67, "lattice_thermal_diffusivity_mm2_per_s": 1.0, "isochoric_heat_capacity_MJ_per_m3_K": 1.3, "heat_carriers": {"median_free_path_nm": 18, "median_speed_km_per_s": 1.4, "median_lifetime_ps": 12, "percent_of_heat_capacity_that_carries_half_the_heat": 2.3}, "frequency_below_which_heat_is_carried_cm-1": {"50%": 30, "90%": 86}, "percent_of_heat_by_frequency_cm-1": {"0 to 20": 26, "20 to 40": 44, "40 to 60": 10, "60 to 80": 9, "80 to 100": 6, "100 to 120": 3, "over 120": 3}, "percent_of_heat_by_branch": {"1": 31, "2": 21, "3": 20, "4": 2, "5": 6, "6": 4, "7 to 18": 15}, "modes_that_carry_the_most_heat": [{"branch": 3, "at": "q = (1/13, 0, 1/7)", "equivalent_wavevectors": 8, "frequency_cm-1": 19, "speed_km_per_s": 3.0, "lifetime_ps": 25, "percent_of_heat": 2.1}, {"branch": 3, "at": "q = (0, 0, 1/7)", "equivalent_wavevectors": 2, "frequency_cm-1": 12, "speed_km_per_s": 2.8, "lifetime_ps": 88, "percent_of_heat": 1.9}, {"branch": 1, "at": "q = (2/13, 1/13, 1/7)", "equivalent_wavevectors": 16, "frequency_cm-1": 15, "speed_km_per_s": 1.9, "lifetime_ps": 27, "percent_of_heat": 1.4}, {"branch": 3, "at": "q = (1/13, 0, 0)", "equivalent_wavevectors": 4, "frequency_cm-1": 11, "speed_km_per_s": 2.4, "lifetime_ps": 44, "percent_of_heat": 1.4}, {"branch": 1, "at": "q = (1/13, 0, 0)", "equivalent_wavevectors": 4, "frequency_cm-1": 6, "speed_km_per_s": 1.4, "lifetime_ps": 120, "percent_of_heat": 1.3}, {"branch": 3, "at": "q = (2/13, 1/13, 1/7)", "equivalent_wavevectors": 16, "frequency_cm-1": 30, "speed_km_per_s": 2.5, "lifetime_ps": 13, "percent_of_heat": 1.2}, {"branch": 2, "at": "q = (1/13, 0, 0)", "equivalent_wavevectors": 4, "frequency_cm-1": 9, "speed_km_per_s": 1.9, "lifetime_ps": 59, "percent_of_heat": 1.2}, {"branch": 3, "at": "q = (1/13, 1/13, 1/7)", "equivalent_wavevectors": 8, "frequency_cm-1": 23, "speed_km_per_s": 2.9, "lifetime_ps": 17, "percent_of_heat": 1.1}], "heat_capacity_weighted_anharmonic_linewidth_percent_of_frequency": 1.5, "cubic_forces_at_classical_thermal_displacements_percent_of_harmonic": 18, "four_phonon_percent_of_heat_carrying_phonons_scattering": 20, "tunnelling_percent_of_conductivity": 4}, "measured": ["Measured on SnSe2 (P-3m1): thermal conductivity 0.9 W/(m K) (single crystal, along c, 300 K, laser flash).", "Measured on SnSe2 (P-3m1): thermal conductivity 6.9 W/(m K) (single crystal, in the basal plane, 300 K, laser flash)."], "ground_state": {"method": "r²SCAN+rVV10", "program": "dft", "energy_above_hull_meV_per_atom": 67, "magnetic_order": "none"}, "notes_on_the_results": {"notes": ["The conductivity would be 33% higher without four-phonon scattering, and 1% higher in the relaxation-time approximation.", "Our own correction for the longest sound waves, which phono3py's mesh samples poorly, gives 6% of the conductivity.", "The grains' walls are taken to scatter every phonon. The conductivity in grains includes 0.06 W/(m K) of tunnelling, which was calculated again with the walls' scattering added to the modes' widths. The values by axis within one grain include tunnelling.", "Tunnelling isn't calculated again for the mean values without four-phonon scattering and with one isotope of each element, but is held at 0.06 W/(m K).", "By the fitted force constants, the lowest optical mode at Γ is 45 cm⁻¹, with 90% of its kinetic energy on Se; and the lowest mode of the waves that double the cell, at q = (1/2, 0, 1/2), is 29 cm⁻¹, with 53% of its kinetic energy on Se and 47% on Sn. Under 40 cm⁻¹ the fit can be off by tens of cm⁻¹, and can hide a weak instability. A mode can be low because its atoms are heavy, so these shares needn't show which atom is held most loosely.", "A separate calculation of its harmonic spectrum, by frozen waves, found no imaginary mode at its own wavevectors.", "The remaining notes are on the crystal's structure and ground state.", "The crystal lies 67 meV per atom above another structure of this formula, a measured one (COD 1548807) in space group P-3m1."]}, "run_times": {"this_property": ["Drawing of randomly displaced supercells: 1 s on 4 vCPUs (AMD EPYC).", "r²SCAN+rVV10 single point, 86 runs: from 9 s to 19 s (both of those: 30 atoms, 2×2×2 k-mesh) on 16 vCPUs (AMD EPYC), summing to 16 min.", "r²SCAN+rVV10 single point, 74 runs: from 14 s (18 atoms, 9 k-points) to 26 s (24 atoms, 9 k-points) on 4 vCPUs (AMD EPYC), summing to 25 min.", "r²SCAN DFPT permittivity and Born charges with their ground state (6 atoms, 147 k-points, further k-points of its own for the field's response): 20 s on 16 vCPUs (AMD EPYC).", "phono3py and FourPhonon, phonon Boltzmann transport with three-phonon scattering and randomly sampled four-phonon processes, after a fit of force constants to given forces (6 atoms, 2,366 three-phonon q-points): 3.0 min on 16 vCPUs (AMD EPYC).", "Together these used 6.9 vCPU-hours."]}}